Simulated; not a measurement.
{"formula": "Na7Fe3O8", "space_group": "P-1", "property": "altermagnetism and spin splitting", "method": {"name": "r²SCAN+U (U = 2.5 eV on Fe)", "program": "dft", "known_error": "Its classing of a given order agreed with a second analysis for all 137 antiferromagnets in our tests, so it is as sure as the calculated order and structure."}, "notes": ["The remaining notes are on the crystal's structure and ground state.", "In our tests on oxides, the gap in r²SCAN with a U missed measured ones by 0.5 eV on average, and was about as often too wide as too narrow.", "r²SCAN+U can choose the wrong magnetic order, or give one to a crystal that really has none."], "structure": {"cell": {"a": 5.92, "b": 8.257, "c": 11.312, "alpha": 68.72, "beta": 78.6, "gamma": 70.65}, "sites": [["Na", "2i", 0.0037, 0.4377, 0.2811], ["Na", "2i", 0.0431, 0.9361, 0.7776], ["Na", "2i", 0.122, 0.6414, 0.4343], ["Na", "2i", 0.1923, 0.1367, 0.9541], ["Na", "2i", 0.2226, 0.0681, 0.4719], ["Na", "2i", 0.2304, 0.5458, 0.9508], ["Na", "2i", 0.3724, 0.2208, 0.6652], ["Fe", "2i", 0.3148, 0.7393, 0.1481], ["Fe", "2i", 0.4416, 0.154, 0.153], ["Fe", "2i", 0.4553, 0.6887, 0.6384], ["O", "2i", 0.009, 0.7517, 0.2279], ["O", "2i", 0.1427, 0.3105, 0.1153], ["O", "2i", 0.1745, 0.782, 0.5592], ["O", "2i", 0.2614, 0.3442, 0.4645], ["O", "2i", 0.2974, 0.7952, 0.9702], ["O", "2i", 0.4049, 0.9333, 0.1572], ["O", "2i", 0.4424, 0.4699, 0.7759], ["O", "2i", 0.4513, 0.8917, 0.6892]], "relaxed_in": "r²SCAN+U (U = 2.5 eV on Fe)", "starting_structure": "a measured one from the Crystallography Open Database"}, "values": {"is_altermagnet": false, "largest_spin_moment_within_a_sphere_μB": 3.67}, "ground_state": {"method": "r²SCAN+U", "program": "dft", "energy_above_hull_meV_per_atom": 1, "magnetic_order": "antiferromagnetic"}, "notes_on_the_results": {"notes": ["In the calculated order, spins are opposed in all of the Fe2–Fe3 pairs at 3.31 Å and in all of the Fe1–Fe2 pairs at 3.34 Å. An element's sites are numbered as they come in the structure. The real crystal's pattern can be another.", "It isn't an altermagnet, since a translation takes one spin's atoms to the other's, which makes the two spins' bands the same at every k-point. None of the orders that were searched is one."]}}